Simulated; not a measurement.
{"material": "amorphous SiO₂/largely crystalline HfO₂ with an oxide layer of 50% Gd and 50% Ho", "family": "dipole layers between amorphous silica and largely crystalline hafnia", "design": {"dopant": "Ho", "codopant": "Gd", "share": 50}, "added_cations_1e14_per_cm2": {"Gd": 3.63, "Ho": 3.63}, "method": "Learned potentials made this structure. NEP89 quenched the two films, and PET-MAD relaxed them, and then, with every mass set to 25 u, melted the middle of the stack at 5000 K, held it at 3200 K for 4.5 ps, cooled it to 1400 K in 9 ps and then to 100 K, and relaxed it. r²SCAN in VASP at 420 eV (PAW, Γ point, dipole correction) then relaxed it for up to 12 steps, towards 0.12 eV/Å. Atoms tagged 0 stayed where the potentials put them, and those tagged 2 moved as one body. A threshold shift is the vacuum step of a blank, which is the same stack with a layer of HfO₂, less this stack's. The learned potential is poor for open 4f shells, so it melted Y in place of Gd, and only the DFT relaxation tells the two apart. There Gd is trivalent, with its 4f electrons held in the core, so their levels are left out of the gap. The learned potential is poor for open 4f shells, so it melted Y in place of Ho, and only the DFT relaxation tells the two apart. There Ho is trivalent, with its 4f electrons held in the core, so their levels are left out of the gap. Our DFT code has no PAW file of Eu, Gd or Yb with 4f in the core, so VASP calculated these cells. The undoped ones are our DFT code's.", "check_against_measurements": "This method missed its check: for six elements, differences between mean shifts were 0.32 V off, where 0.25 was allowed and predicting no change gives 0.44. That supports a large change's direction, and not its size. The other quantities are unchecked. Measured with Gd alone, in other stacks: about −0.35 V from a cap of unknown dose, though +0.11 V without the gate's silicon overlayer (Caraveo-Frescas et al., Applied Physics Letters, 2012). No measured shift was compared for Ho.", "limits": "There is no silicon channel, gate metal or fixed charge, and the layer was put at the interface by hand. The potentials have no explicit long-range electrostatics. PET-MAD's energies favour large dipoles more than r²SCAN's do, so it probably exaggerates differences between layers. The slab's free faces can set its gap. The melt's height is fixed by an assumed volume for each oxide, which the added thickness mostly repeats.", "note": "This is one small glass. Its step scatters from glass to glass by 0.6 to 1.2 V, depending on the layer, so only the mean of many is a prediction. A state's shares are of its weight inside VASP's PAW spheres, and another division would give other shares.", "caution": "Some of these results are doubtful; see the notes after them.", "zero_of_the_shifts": "The blank only adds HfO₂ to HfO₂, which should shift nothing, yet its vacuum step lies 0.26 ± 0.05 V from that of the stack with no layer, for an unknown cause. So the zero of these shifts is unsure by about that much, and those from the blank were mostly more negative than the measured ones.", "threshold_shift_of_all_cells_V": {"mean": -0.358, "standard_error": 0.07, "cells": 127, "mean_from_the_stack_with_no_layer": -0.099}, "r2SCAN": {"vacuum_step_hafnia_less_silica_eV": -0.717, "slab_gap_eV": 4.102, "highest_filled_state_shares": {"Si": 0.0, "O": 0.89, "Hf": 0.06, "Gd": 0.03, "Ho": 0.02}, "lowest_empty_state_shares": {"Si": 0.0, "O": 0.15, "Hf": 0.85, "Gd": 0.0, "Ho": 0.0}, "threshold_shift_V": -0.811, "largest_force_left_eV_per_angstrom": 0.355, "dopants": {"Gd": {"effective_coordination_number": 4.91, "oxygen_bond_angstrom": 2.291, "share_of_its_oxygens_on_Si": 0.71, "share_of_its_oxygens_on_Hf": 0.29}, "Ho": {"effective_coordination_number": 5.29, "oxygen_bond_angstrom": 2.274, "share_of_its_oxygens_on_Si": 0.56, "share_of_its_oxygens_on_Hf": 0.44}}, "Si_O_Si_bridges": 39, "oxygens_on_one_Si": 18, "O_O_bonds": 0}, "structure_from_the_learned_potentials": {"cell_angstrom": [10.5, 10.5, 29.0], "elements": "Si O O O O O O O O O Si O Si O O Si Si Si O O O O Si O O O O O Si O O Si O O O Si Si O O O O O O O O Si O Si O O Si Si Si O Si Si Si Si O O Si O O Si O O O Si O O Si O O O Hf Hf Hf O O Hf Hf O O O O Hf O O O Hf O O Hf O O O Hf O O Hf Hf Hf O Hf O O O O Hf O Hf O O O Hf Hf O O O O Hf O Hf O Hf O O O O Hf O O O O O O O Hf O O O O Hf Hf O O Gd O O Gd Gd Gd Ho O Ho Ho O Ho O O O O O O", "tags": "10111111100010110000100100100100111111000100100010111111100011001100011121121111111122221112121212122121122122222111212221212212122211211121122211111111111111111111", "positions_angstrom": [[6.572, 4.29, 11.518], [1.604, 3.578, 8.519], [9.051, 1.595, 9.538], [10.126, 3.808, 10.489], [5.942, 3.279, 12.614], [8.408, 9.596, 9.645], [7.1, 9.691, 12.784], [7.351, 5.556, 12.174], [5.284, 9.48, 10.75], [5.848, 6.997, 8.882], [1.526, 3.075, 6.986], [8.261, 9.441, 5.255], [8.894, 2.652, 10.76], [1.726, 1.472, 6.921], [9.177, 7.886, 11.731], [3.366, 0.584, 13.681], [8.939, 3.014, 5.901], [4.393, 4.19, 6.928], [9.164, 0.213, 7.378], [5.529, 4.785, 5.87], [3.552, 0.808, 10.144], [5.599, 0.946, 6.084], [9.341, 0.075, 5.76], [2.994, 10.112, 14.917], [7.541, 5.536, 7.439], [2.897, 3.779, 6.323], [9.183, 8.018, 14.679], [0.413, 10.182, 5.499], [8.28, 0.438, 8.698], [1.798, 6.99, 12.321], [4.138, 5.215, 8.161], [7.196, 8.347, 5.887], [1.792, 4.946, 10.886], [5.064, 8.128, 13.107], [1.019, 0.029, 10.166], [9.519, 0.826, 16.383], [1.397, 9.188, 9.328], [5.482, 4.742, 10.393], [1.435, 9.415, 7.739], [3.192, 10.084, 5.85], [8.231, 4.339, 5.198], [8.846, 2.052, 12.231], [5.116, 2.912, 7.624], [6.744, 0.899, 8.413], [8.485, 6.904, 9.544], [7.1, 5.345, 5.88], [7.702, 2.66, 6.925], [7.386, 6.855, 8.383], [2.918, 8.818, 9.734], [7.171, 6.848, 5.199], [1.219, 3.637, 10.101], [4.82, 5.865, 9.483], [2.155, 0.876, 10.958], [7.581, 3.522, 10.485], [4.16, 9.882, 9.654], [9.165, 8.272, 10.173], [5.551, 9.497, 12.391], [1.708, 10.411, 6.482], [7.702, 8.119, 7.417], [9.097, 1.572, 5.109], [10.255, 6.822, 14.995], [3.658, 5.397, 13.028], [4.488, 10.1, 8.079], [6.295, 1.896, 7.222], [0.233, 8.115, 9.672], [9.0, 1.023, 17.999], [5.653, 8.899, 5.905], [4.717, 10.113, 6.47], [10.487, 3.394, 6.412], [1.731, 2.409, 10.97], [2.875, 5.949, 11.719], [3.75, 6.525, 10.487], [4.697, 6.046, 23.89], [1.223, 6.052, 20.225], [4.969, 6.217, 17.683], [6.135, 9.55, 22.364], [10.324, 2.616, 18.562], [9.833, 6.053, 16.41], [8.934, 4.186, 18.043], [7.726, 0.865, 19.757], [2.606, 7.77, 19.663], [8.919, 9.67, 19.919], [6.346, 2.655, 20.185], [3.641, 5.746, 19.193], [2.255, 6.048, 23.839], [0.885, 2.549, 22.358], [9.947, 9.548, 23.89], [5.021, 0.799, 22.072], [6.334, 0.935, 18.3], [5.094, 2.521, 18.271], [6.404, 9.496, 20.091], [10.27, 7.799, 22.076], [5.195, 9.566, 18.261], [5.022, 7.797, 22.077], [6.448, 6.04, 20.282], [10.271, 4.299, 22.074], [10.415, 9.471, 18.577], [2.255, 2.549, 23.832], [3.877, 7.947, 17.996], [8.801, 4.297, 23.467], [6.138, 2.548, 22.369], [7.587, 4.342, 19.727], [9.947, 6.048, 23.89], [7.692, 7.735, 19.793], [3.683, 9.511, 19.961], [5.021, 4.297, 22.076], [2.296, 0.796, 21.877], [8.39, 0.834, 15.287], [0.886, 6.049, 22.364], [2.255, 9.552, 23.837], [3.549, 4.296, 23.465], [7.506, 2.551, 23.846], [7.549, 4.294, 21.883], [1.176, 0.792, 18.347], [2.364, 4.3, 19.808], [10.32, 6.067, 18.407], [7.548, 0.804, 21.883], [3.981, 2.996, 16.694], [7.548, 7.798, 21.882], [4.696, 9.547, 23.888], [3.549, 0.796, 23.462], [8.942, 5.994, 19.875], [6.135, 6.047, 22.366], [8.89, 2.575, 20.005], [3.55, 7.797, 23.466], [7.506, 9.552, 23.837], [9.058, 7.875, 18.202], [2.299, 4.3, 21.878], [1.205, 9.519, 20.223], [8.8, 7.798, 23.466], [9.949, 2.547, 23.887], [10.27, 0.798, 22.072], [3.268, 2.096, 14.265], [6.671, 3.215, 15.131], [4.696, 2.546, 23.891], [3.615, 2.648, 19.644], [6.465, 7.574, 18.163], [2.596, 0.708, 19.779], [7.506, 6.049, 23.839], [1.112, 2.561, 20.229], [4.265, 5.915, 15.865], [2.298, 7.798, 21.882], [0.886, 9.548, 22.362], [8.801, 0.798, 23.467], [4.884, 0.367, 13.067], [1.299, 7.184, 15.09], [10.328, 5.995, 11.841], [6.172, 4.404, 18.048], [1.088, 7.768, 18.326], [7.494, 7.384, 13.302], [7.813, 8.431, 16.373], [3.265, 7.373, 14.399], [7.972, 4.656, 16.008], [2.328, 0.316, 12.452], [2.476, 1.351, 16.331], [4.647, 3.885, 14.553], [1.042, 4.308, 18.273], [7.229, 1.521, 13.581], [5.954, 9.467, 16.479], [10.117, 9.824, 16.579], [7.072, 6.519, 15.461], [9.797, 5.704, 13.853], [0.137, 2.042, 16.383], [3.813, 0.657, 18.0]]}, "structure_after_r2SCAN": {"cell_angstrom": [10.5, 10.5, 29.0], "elements": "Si O O O O O O O O O Si O Si O O Si Si Si O O O O Si O O O O O Si O O Si O O O Si Si O O O O O O O O Si O Si O O Si Si Si O Si Si Si Si O O Si O O Si O O O Si O O Si O O O Hf Hf Hf O O Hf Hf O O O O Hf O O O Hf O O Hf O O O Hf O O Hf Hf Hf O Hf O O O O Hf O Hf O O O Hf Hf O O O O Hf O Hf O Hf O O O O Hf O O O O O O O Hf O O O O Hf Hf O O Gd O O Gd Gd Gd Ho O Ho Ho O Ho O O O O O O", "tags": "10111111100010110000100100100100111111000100100010111111100011001100011121121111111122221112121212122121122122222111212221212212122211211121122211111111111111111111", "positions_angstrom": [[6.545, 4.338, 11.437], [1.604, 3.578, 8.519], [9.026, 1.615, 9.533], [10.085, 3.86, 10.403], [5.9, 3.336, 12.523], [8.372, 9.602, 9.624], [7.128, 9.87, 12.721], [7.338, 5.588, 12.108], [5.32, 9.65, 10.682], [5.848, 6.997, 8.882], [1.526, 3.075, 6.986], [8.261, 9.441, 5.255], [8.84, 2.734, 10.687], [1.726, 1.472, 6.921], [9.117, 7.936, 11.686], [3.399, 0.785, 13.554], [8.939, 3.014, 5.901], [4.393, 4.19, 6.928], [9.164, 0.213, 7.378], [5.529, 4.785, 5.87], [3.507, 0.937, 10.048], [5.599, 0.946, 6.084], [9.341, 0.075, 5.76], [3.036, 10.386, 14.842], [7.541, 5.536, 7.439], [2.897, 3.779, 6.323], [9.214, 8.244, 14.429], [0.413, 10.182, 5.499], [8.28, 0.438, 8.698], [1.626, 7.096, 12.132], [4.138, 5.215, 8.161], [7.196, 8.347, 5.887], [1.766, 4.997, 10.824], [5.088, 8.292, 12.974], [0.979, 0.118, 10.105], [9.672, 1.131, 16.114], [1.384, 9.245, 9.333], [5.391, 4.802, 10.404], [1.435, 9.415, 7.739], [3.192, 10.084, 5.85], [8.231, 4.339, 5.198], [8.765, 2.235, 12.195], [5.116, 2.912, 7.624], [6.744, 0.899, 8.413], [8.519, 6.904, 9.514], [7.1, 5.345, 5.88], [7.702, 2.66, 6.925], [7.386, 6.855, 8.383], [2.9, 8.938, 9.802], [7.171, 6.848, 5.199], [1.192, 3.687, 10.079], [4.77, 5.916, 9.465], [2.122, 0.959, 10.892], [7.532, 3.603, 10.355], [4.141, 9.994, 9.641], [9.158, 8.304, 10.137], [5.589, 9.678, 12.308], [1.708, 10.411, 6.482], [7.702, 8.119, 7.417], [9.097, 1.572, 5.109], [10.243, 7.035, 14.799], [3.6, 5.614, 12.933], [4.488, 10.1, 8.079], [6.295, 1.896, 7.222], [0.222, 8.17, 9.656], [9.183, 1.274, 17.74], [5.653, 8.899, 5.905], [4.717, 10.113, 6.47], [10.487, 3.394, 6.412], [1.665, 2.477, 10.989], [2.772, 6.094, 11.626], [3.678, 6.63, 10.393], [4.844, 6.422, 23.522], [1.374, 6.427, 19.882], [5.185, 6.6, 17.369], [6.282, 9.926, 21.996], [10.428, 2.988, 18.264], [9.84, 6.371, 16.245], [8.989, 4.442, 17.737], [7.851, 1.207, 19.43], [2.762, 8.115, 19.292], [9.056, 10.038, 19.654], [6.474, 3.01, 19.822], [3.775, 6.121, 18.836], [2.402, 6.424, 23.471], [1.032, 2.925, 21.99], [10.094, 9.924, 23.522], [5.168, 1.175, 21.704], [6.48, 1.282, 17.953], [5.235, 2.856, 17.922], [6.539, 9.896, 19.774], [10.416, 8.175, 21.708], [5.307, 9.93, 17.918], [5.169, 8.174, 21.709], [6.577, 6.415, 19.902], [10.418, 4.675, 21.706], [10.545, 9.864, 18.295], [2.402, 2.925, 23.464], [4.015, 8.293, 17.622], [8.948, 4.673, 23.099], [6.285, 2.924, 22.001], [7.704, 4.693, 19.386], [10.094, 6.424, 23.522], [7.834, 8.13, 19.458], [3.81, 9.86, 19.587], [5.168, 4.673, 21.708], [2.444, 1.172, 21.509], [8.45, 0.977, 15.132], [1.033, 6.425, 21.996], [2.402, 9.928, 23.469], [3.696, 4.672, 23.097], [7.653, 2.927, 23.478], [7.696, 4.67, 21.515], [1.319, 1.199, 18.04], [2.503, 4.672, 19.449], [10.474, 6.475, 18.136], [7.696, 1.18, 21.515], [4.026, 3.315, 16.405], [7.695, 8.174, 21.514], [4.843, 9.924, 23.52], [3.696, 1.173, 23.094], [9.054, 6.354, 19.519], [6.282, 6.423, 21.998], [9.022, 2.903, 19.699], [3.697, 8.173, 23.098], [7.652, 9.928, 23.469], [9.206, 8.303, 17.912], [2.446, 4.676, 21.51], [1.353, 9.913, 19.879], [8.947, 8.174, 23.098], [10.096, 2.923, 23.519], [10.416, 1.174, 21.704], [3.302, 2.328, 14.032], [6.696, 3.448, 15.003], [4.843, 2.922, 23.523], [3.753, 3.037, 19.282], [6.588, 8.07, 17.868], [2.744, 1.08, 19.446], [7.653, 6.425, 23.471], [1.257, 2.949, 19.887], [4.353, 6.17, 15.651], [2.445, 8.174, 21.514], [1.033, 9.924, 21.994], [8.948, 1.174, 23.099], [4.911, 0.542, 12.956], [1.289, 7.349, 14.87], [10.193, 5.982, 11.733], [6.274, 4.753, 17.727], [1.226, 8.147, 18.008], [7.41, 7.501, 13.198], [7.933, 8.936, 16.068], [3.294, 7.641, 14.336], [8.049, 4.93, 15.755], [2.361, 0.38, 12.367], [2.532, 1.681, 16.1], [4.657, 4.118, 14.383], [1.125, 4.684, 17.968], [7.173, 1.683, 13.532], [5.979, 9.864, 16.102], [10.382, 10.182, 16.269], [7.062, 6.798, 15.399], [9.672, 5.817, 13.805], [0.184, 2.419, 16.074], [3.951, 1.035, 17.696]]}, "notes_on_the_results": {"known_limit": "Where our DFT code holds a lanthanide's 4f shell in the core, it uses pslibrary's PAW files with an added f projector. That projector was set by agreement with VASP, so a repeat in VASP isn't wholly independent. "}, "run_times": ["melt and quench of 2 cells with the learned potential PET-MAD, 64 runs (164 atoms): 2,110 to 5,670 s each on 4 vCPUs (AMD EPYC, Intel Xeon).", "r²SCAN relaxation in VASP, 128 runs (164 atoms): 1,532 to 10,243 s each on 16 vCPUs (AMD EPYC, Intel Xeon).", "HSE06 single point in VASP, 4 runs (164 atoms): 1,679 to 2,540 s each on 16 vCPUs (AMD EPYC, Intel Xeon)."]}